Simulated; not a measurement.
{"formula": "La3DyO6", "space_group": "R-3", "property": "relaxed structure and formation energy", "method": {"name": "r²SCAN", "program": "our DFT code", "known_error": "On compounds of trivalent lanthanides with 4f in the core in our tests, it missed measured volumes by 1.5% and five formation enthalpies by 0.1 eV per atom on average. Its competing phases and elements may have used any of our builds. Put on one zero, their energies agreed within 0.13 meV per atom in nine of ten, but about one magnetic run in fifty ended in another state."}, "notes": ["A learned potential took the relaxation's first steps, and DFT finished it. No distortion of lower symmetry was looked for, except any that an order of spins or orbitals brings, so the crystal may be unstable against one.", "The hull is built from a list of measured and predicted phases of these elements, in the same method. Most of those were relaxed by a learned potential and then loosely by DFT, which in a few left the potential's cell as it was.", "A label such as Dy1 counts that element's sites, in the structure's order.", "Dy is calculated as trivalent, with its 4f electrons held in the core, so their moment and levels are left out. Its PAW file is pslibrary's, regenerated with an added f projector that was set by agreement with VASP.", "Holding 4f in the core leaves false steps in formation energy from one lanthanide to the next. In our tests against measurement, and relative to La₂O₃, the sesquioxides in plain r²SCAN are bound too weakly by 0.4 eV for each Pr, 0.25 for Nd and 0.1 for Sm, and too strongly by up to 0.1 for Tb to Er and 0.2 for Tm. Gd's and Lu's, with 4f in the valence, are 0.15 and 0.2 too weak on that scale. The steps are smaller in alloys. The energy above the hull mostly cancels these steps. A frozen 4f shell overstates the lanthanides' contraction. In our r²SCAN tests against measured cells, insulators' volumes were typically 2% too large with Pr or Nd and 1 to 2% too small with Dy to Tm, against 0.5% too large with Y, La or Lu.", "The gap in r²SCAN is usually too narrow, but the 4f levels that are left out, above all Pr's and Tb's, can really lie inside a wide gap, and make the real one narrower still."], "structure": {"cell": {"a": 10.145, "c": 11.782}, "sites": [["La", "18f", 0.0385, 0.2661, 0.2089], ["Dy", "3a", 0, 0, 0], ["Dy", "3b", 0, 0, 0.5], ["O", "18f", 0.0274, 0.1846, 0.8777], ["O", "18f", 0.0304, 0.212, 0.4056]], "relaxed_in": "r²SCAN", "before_relaxation": {"source": "a calculated one from the Alexandria database", "space_group": "R-3", "cell": {"a": 10.167, "c": 11.854}, "sites": [["La", "18f", 0.0384, 0.2659, 0.2095], ["Dy", "3a", 0, 0, 0], ["Dy", "3b", 0, 0, 0.5], ["O", "18f", 0.0273, 0.1848, 0.877], ["O", "18f", 0.0312, 0.213, 0.4055]]}}, "values": {"formation_energy_eV_per_atom": -3.734, "energy_above_hull_meV_per_atom": 6, "band_gap_eV": 4.28, "gap_is_direct": true, "least_direct_gap_eV": 4.28, "density_g_per_cm3": 6.41, "volume_Å3_per_atom": 17.5, "magnetic_order_without_4f_moments": "none", "dimensions_of_bonding": 3, "is_polar": false, "nearest_neighbours_Å": {"Dy–O": 2.27, "La–O": 2.37}, "neighbours": {"La": "6 O at 2.37 to 2.52 Å", "Dy1": "6 O at 2.27 Å [DyO₆ octahedron, angles 84 to 96°]", "Dy2": "6 O at 2.30 Å [DyO₆ octahedron, angles 81 to 99°]", "O1": "1 Dy at 2.27 Å and 3 La (1 at 2.40, 1 at 2.46 and 1 at 2.47 Å)", "O2": "1 Dy at 2.30 Å and 3 La (1 at 2.37, 1 at 2.47 and 1 at 2.52 Å)"}, "shortest_distances_of_other_pairs_Å": {"La–Dy": 3.53, "La–La": 3.7}, "lowest_mixture_of_other_formulas": [{"formula": "La2O3", "space_group": "P-3m1", "share_of_atoms": 0.75, "formation_energy_eV_per_atom": -3.683, "structure_is_from": "the Materials Project"}, {"formula": "Dy2O3", "space_group": "Ia-3", "share_of_atoms": 0.25, "formation_energy_eV_per_atom": -3.911, "structure_is_from": "the Materials Project"}], "energy_above_that_mixture_meV_per_atom": 6}, "notes_on_the_results": {"notes": ["Through its 6 O, La shares edges with 4 La and 2 Dy, and corners with 4 La (La–O–La 120 to 125°) and 2 Dy. Through its 6 O, each Dy shares edges with 6 La, and corners with 6 La.", "The formation energy is relative to double hcp La, hcp Dy (taken without spin, though weak 5d moments would lower that metal by about 20 meV per atom in r²SCAN with 4f frozen) and O₂ molecules.", "Another structure of this formula, one built by analogy with a form of DyY₃O₆, in space group C2, lies 15 meV per atom above the crystal.", "No moments survive from a start with parallel spins.", "The band gap is direct, at Γ."]}, "run_times": {"relaxation_and_ground_state": ["The learned potential PET-OMat, first guess at the structure, which DFT may not use (20 atoms): 8 s on 4 vCPUs (AMD EPYC).", "Our DFT code, r²SCAN single point (20 atoms, 32 k-points, spin-polarised): 31 s on 4 vCPUs (Intel Xeon).", "Our DFT code, r²SCAN single point (20 atoms, 112 k-points): 14 s on 16 vCPUs (Intel Xeon).", "Our DFT code, r²SCAN relaxation (20 atoms, 32 k-points, 5 steps): 10 s on 16 vCPUs (Intel Xeon).", "Our DFT code, r²SCAN single point with band energies (20 atoms, 32 k-points, bands at 32 k-points): 7 s on 16 vCPUs (Intel Xeon).", "Our DFT code, r²SCAN single point with band energies (20 atoms, 32 k-points, bands at 3 k-points): 18 s on 4 vCPUs (Intel Xeon).", "Together these used 12 vCPU-minutes."]}}